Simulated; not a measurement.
{"material": "anatase TiO₂, as a (112) film at +0.5% biaxial strain", "wanted": "its permittivity, soft modes and gap, as a capacitor's dielectric", "series": ["anatase TiO₂, as a (hkl) film at +0.5% biaxial strain: the film's plane changes", "anatase TiO₂, as a (112) film under biaxial strain: the strain changes"], "method": "Plane-wave PAW DFT in VASP 6.6.1 (a patched build, r10), at 0 K and without spin, in a neutral periodic cell, Ti₈O₁₆. It has a cutoff of 600 eV, mostly the GW potentials, a correction for Pulay stress, and 8 k-points, moved a quarter of a step off Γ. The learned potential PET-MAD searched for distortions from 33 shaken starts, and PBEsol relaxed its lowest minimum. Each functional relaxed the atoms and the lattice itself, and went on downhill wherever a vibration at Γ was unstable, alone or with a strain, whose stiffness was taken from the learned potential. So only distortions with this cell's period were tried. The film is a bulk cell with no surfaces, which can stretch and shear out of its plane. Its strain is counted from the stress-free cell's lattice in the same functional, made tetragonal at its own volume, and is positive in tension. Force constants are by central differences: along all 69 directions in PBEsol, and along the soft and polar ones (13 in r²SCAN+rVV10 and 13 in the LDA) in the others, with PBEsol's between the rest. Optical permittivities and Born charges are by perturbation theory, which VASP doesn't have for meta-GGAs. So each permittivity that is labelled r²SCAN+rVV10 has that functional's structure and forces, but PBEsol's optical part and Born charges on that structure. For fields of 1 MV/cm, the atoms are relaxed at fixed strain under the field's forces on their zero-field Born charges, with the symmetry that the field leaves. Gaps are on a finer mesh through Γ. A hybrid's is for the r²SCAN+rVV10 structure, as PBEsol's gap there plus the hybrid's change from it on a coarse mesh. The dielectric-dependent hybrid is PBE0 with its share of exact exchange set to 1 over PBEsol's mean optical permittivity there.", "definitions": "Permittivities are relative and at fixed strain, for one domain with classical ions at 0 K, and have no part from moving walls, hopping defects or carriers. a, b and c are the conventional axes of the ideal anatase structure, as this cell deforms them. Where it shears them, values along a, b and c are along the three perpendicular directions that lie nearest to them. A mean is a third of the trace. A numerical range is for every force constant being 0.1 eV/Å² stiffer or softer, and a permittivity is given as over a value where a direction that carries a dipole is too flat to resolve. The permittivity between two fields is the change in electric displacement over the change in field, each applied to the relaxed cell. An axis's soft mode is the lowest transverse vibration that gives at least a tenth of the ions' permittivity along it, or else the one that gives most. Where several give about a tenth, a slight change in the forces can change which that is. Even with no strain, a film's plane can split equal vibrations, and so their share. A negative frequency is an imaginary one. A polar distortion is one that allows a polarisation which the ions on their ideal sites wouldn't, and may be only a dopant's off-centring. Shifts are from the nearest ideal sites, less the anions' mean shift. Their polarisation has no part from the electrons, and includes that of the atoms that move around a dopant or vacancy, which isn't ferroelectricity. Space groups hold within 0.012 Å, and coordinations are Hoppe's effective ones. A cell's framework is the bonds of the cations on Ti's sites, up to 1.3 times each one's mean length. The cell counts as its phase while it keeps most of the ideal framework's bonds, gains few others, and keeps roughly its shape, so it may be tilted, distorted, or rebuilt around a dopant.", "known_errors": ["Against measurements, where the first method is judged by marks that were set beforehand. In these checks alone, a cell with any polar distortion counts as having a 1/ε of 0, since none of the measured crystals is ferroelectric.", "1/ε of rutile, anatase, SnO₂ and GeO₂ at room temperature, in r²SCAN+rVV10, PBEsol and the LDA: 7 values are off by a mean 27%, 31% and 21%, or with signs −23%, −31% and −19% (mark 20%). That misses.", "1/ε of rutile, titanates and BaZrO₃ under 50 K, in r²SCAN+rVV10, PBEsol and the LDA: 6 values are off by a mean 32%, 49% and 31%, or with signs −27%, −49% and −2.7% (mark 20%). That misses.", "1/ε between undoped oxides or their axes, in r²SCAN+rVV10, PBEsol and the LDA: 20 changes are off by 23%, 24% and 26% of their mean size (mark 50%); the sign is right in 20, 20 and 20 of 20 (mark 80%). That passes. Scored again afterwards, with each polar cell's own permittivity: 20 changes are off by 24%, 26% and 26% of their mean size; the sign is right in 20, 19 and 20 of 20.", "Anatase's soft mode under strain, with no measurement on strained rutile, in r²SCAN+rVV10, PBEsol and the LDA: 3 changes are off by 113%, 121% and 62% of their mean size (mark 50%); the sign is right in 3, 3 and 3 of 3 (mark 100%). That misses.", "SrTiO₃'s permittivity between ±1 MV/cm at room temperature, from a fit that is probably extrapolated, and which of two directions in rutile a field lowers more, in r²SCAN+rVV10, PBEsol and the LDA: 1 value is off by 39%, 54% and 17%, or with signs 39%, 54% and 17% (mark 30%); the sign is right in 1, 1 and 1 of 1 (mark 100%). That misses.", "Undoped oxides' soft modes at room temperature, in r²SCAN+rVV10, PBEsol and the LDA: 11 values are off by a mean 17%, 27% and 15%, or with signs −14%, −27% and −9% (mark 15%). That misses.", "Lattice constants from rutile to RuO₂, IrO₂ and SnO₂, in r²SCAN+rVV10, PBEsol and the LDA: 6 changes are off by 10%, 17% and 16% of their mean size (mark 20%); the sign is right in 6, 6 and 6 of 6 (mark 100%). That passes.", "Undoped oxides' lattice constants at room temperature, in r²SCAN+rVV10, PBEsol and the LDA: 12 values are off by a mean 0.2%, 0.3% and 1.2%, or with signs −0.2%, −0.3% and −1.2% (mark 0.5%). That passes.", "Undoped oxides' optical permittivity, which for the first method is PBEsol's on its structure, in r²SCAN+rVV10, PBEsol and the LDA: 7 values are off by a mean 15%, 16% and 15%, or with signs 15%, 16% and 15% (mark 10%). That misses.", "Undoped oxides' gaps, mostly optical ones, in HSE06, the dielectric-dependent hybrid, r²SCAN+rVV10, PBEsol and the LDA: 18 values are off by a mean 8%, 6%, 29%, 42% and 40%, or with signs −2.6%, 3.0%, −29%, −42% and −40% (mark 10%); 11 changes are off by 38%, 20%, 38%, 48% and 43% of their mean size (mark 50%); the sign is right in 10, 11, 10, 9 and 10 of 11 (mark 80%). That passes.", "A ferroelectric cell's permittivity is that of one frozen domain. So a dopant or strain that makes it more polar can lower it here, and yet raise it at room temperature, by bringing the Curie point nearer. No such permittivity has a check against measurements.", "A finer k-mesh moved a soft mode's force constant by up to 0.1 eV/Å² in rutile, anatase and SrTiO₃, which is about 3% of a permittivity of 100, and 30% of one of 1,000. Equivalent axes can differ by as much. Four cases were repeated whole on finer meshes, which moved their gaps by under 1%.", "In the first 63 repeats in Quantum ESPRESSO, with other potentials, PBEsol's 1/ε differed by a median 3%. Soft crystals differed more: KTaO₃'s permittivity was about 330 here and 2,500 there, and BaO's 109 and 75.", "The learned potential slightly favours polar forms. Of the first 135 cells that were searched again from another seed, two ended lower, by 1 and 4 meV per formula unit. "], "static_permittivity_normal_to_the_film": {"r²SCAN+rVV10": 49.5, "PBEsol": 54.2, "LDA": 46.0}, "static_permittivity_along_a_b_c": {"r²SCAN+rVV10": [59.3, 59.3, 28.1], "PBEsol": [64.9, 64.9, 30.0], "LDA": [54.2, 54.2, 27.8]}, "mean_static_permittivity": {"r²SCAN+rVV10": 48.9, "PBEsol": 53.2, "LDA": 45.4}, "principal_static_permittivities": {"r²SCAN+rVV10": [28.0, 58.2, 60.4], "PBEsol": [29.9, 63.6, 66.2], "LDA": [27.7, 53.2, 55.4]}, "optical_permittivity_along_a_b_c": {"PBEsol on the r²SCAN+rVV10 structure": [6.88, 6.88, 6.3], "PBEsol": [6.86, 6.86, 6.29], "LDA": [6.9, 6.9, 6.3]}, "normal to the film": {"static_permittivity's_numerical_range": {"r²SCAN+rVV10": [49.0, 50.1], "PBEsol": [53.5, 55.0], "LDA": [45.5, 46.5]}, "permittivity_between_fields_of_±1_MV_per_cm": {"r²SCAN+rVV10": 49.4, "PBEsol": 54.0, "LDA": 45.9}, "polarisation_gained_in_each_field_uC_per_cm2": {"r²SCAN+rVV10": [4.29, 4.29], "PBEsol": [4.69, 4.69], "LDA": [3.97, 3.97]}, "energy_stored_in_each_field_J_per_cm3": {"r²SCAN+rVV10": [2.14, 2.14], "PBEsol": [2.33, 2.33], "LDA": [1.97, 1.97]}}, "soft_mode_along_a_b_c_per_cm": {"r²SCAN+rVV10": [236, 236, 337], "PBEsol": [222, 222, 323], "LDA": [238, 238, 344]}, "its_share_of_the_ions'_permittivity": {"r²SCAN+rVV10": [0.43, 0.43, 1.0], "PBEsol": [0.43, 0.43, 1.0], "LDA": [0.4, 0.4, 1.0]}, "the_cell's_lowest_and_highest_optical_vibration_per_cm": {"PBEsol": [70, 803]}, "gap_eV": {"r²SCAN+rVV10": 2.54, "PBEsol": 2.13, "LDA": 2.11, "HSE06": 3.68, "dielectric-dependent hybrid": 3.49}, "dielectric-dependent_hybrid's_share_of_exact_exchange": 0.15, "space_group": {"r²SCAN+rVV10": "C2/c", "PBEsol": "C2/c", "LDA": "C2/c"}, "a_b_c_A": {"r²SCAN+rVV10": [3.778, 3.778, 9.555], "PBEsol": [3.772, 3.772, 9.581], "LDA": [3.744, 3.744, 9.489]}, "angles_deg": {"r²SCAN+rVV10": [90.4, 90.4, 90.5], "PBEsol": [90.3, 90.3, 90.5], "LDA": [90.3, 90.3, 90.5]}, "volume_per_formula_unit_A3": {"r²SCAN+rVV10": 34.08, "PBEsol": 34.08, "LDA": 33.26}, "mean_polar_shift_of_Ti_along_a_b_c_A": {"r²SCAN+rVV10": [0.0, 0.0, 0.0], "PBEsol": [0.0, 0.0, 0.0], "LDA": [0.0, 0.0, 0.0]}, "as_a_film": {"normal_along_a_b_c": [0.62, 0.62, 0.49], "mean_stress_in_the_plane_GPa": {"r²SCAN+rVV10": 1.2, "PBEsol": 1.1, "LDA": 1.2}, "energy_over_the_stress-free_cell_meV_per_formula_unit": {"r²SCAN+rVV10": 1.4, "PBEsol": 1.3, "LDA": 1.3}}, "what_explains_them_in_r²SCAN+rVV10": {"by_element": {"Ti": {"mean_bond_A": 1.947, "shortest_bond_A": 1.93, "coordination": 6.0, "largest_shift_A": 0.01, "mean_PBEsol_born_charge_along_a_b_c_e": [6.55, 6.55, 5.74]}, "O": {"largest_shift_A": 0.01, "mean_PBEsol_born_charge_along_a_b_c_e": [-3.28, -3.28, -2.87]}}, "framework's_bonds": {"ideal": 48, "lost": 0, "new": 0}, "valence_edge": {"over_the_mean_potential_at_the_oxygen_cores_eV": 122.28, "elements'_shares": {"O": 0.98}}, "conduction_edge": {"over_the_mean_potential_at_the_oxygen_cores_eV": 124.82, "elements'_shares": {"Ti": 0.98}}}, "changes": {"from": "anatase TiO₂, as a (112) film at 0% biaxial strain", "1000 over the static permittivity normal to the film": {"r²SCAN+rVV10": 0.3, "PBEsol": 0.2, "LDA": 0.5, "methods_agree_on_the_sign": "too close to tell"}, "1000 over the mean static permittivity": {"r²SCAN+rVV10": -0.4, "PBEsol": -0.4, "LDA": -0.4, "methods_agree_on_the_sign": "too close to tell"}, "the permittivity between fields of ±1 MV/cm normal to the film": {"r²SCAN+rVV10": -0.8, "PBEsol": -0.7, "LDA": -0.9, "methods_agree_on_the_sign": "too close to tell"}, "the gap, in eV": {"r²SCAN+rVV10": -0.01, "PBEsol": -0.01, "LDA": 0.0, "HSE06": -0.01, "dielectric-dependent hybrid": -0.01, "methods_agree_on_the_sign": "too close to tell"}}, "r²SCAN+rVV10_structure": {"cell_A": [[3.761, 3.761, -0.021], [3.794, -3.794, 0.0], [0.032, 0.032, -9.555]], "fractional_positions": {"Ti": "0.0000 0.5020 0.5000; 0.5000 0.0020 0.5000; 0.2500 0.2480 0.2500; 0.0000 0.0020 0.0000; 0.2500 0.7480 0.7500; 0.7500 0.2480 0.7500; 0.7500 0.7480 0.2500; 0.5000 0.5020 0.0000", "O": "0.9995 0.4985 0.2923; 0.0005 0.4985 0.7077; 0.9995 0.9985 0.7923; 0.4995 0.9985 0.2923; 0.2495 0.2515 0.0423; 0.2505 0.2515 0.4577; 0.5005 0.9985 0.7077; 0.0005 0.9985 0.2077; 0.2495 0.7515 0.5423; 0.2505 0.7515 0.9577; 0.4995 0.4985 0.7923; 0.7495 0.2515 0.5423; 0.7495 0.7515 0.0423; 0.7505 0.7515 0.4577; 0.7505 0.2515 0.9577; 0.5005 0.4985 0.2077"}}, "run_times": ["a search with the learned potential PET-MAD, 2 runs (24 atoms): 60 to 69 s each on 16 vCPUs (AMD EPYC).", "PBEsol relaxation in VASP, 4 runs (24 atoms): 74 to 195 s each on 16 vCPUs (AMD EPYC, Intel Xeon).", "PBEsol forces on displaced atoms in VASP, 2 runs (24 atoms): 558 to 563 s each on 16 vCPUs (AMD EPYC, Intel Xeon).", "r²SCAN+rVV10 relaxation in VASP, 2 runs (24 atoms): 640 to 993 s each on 16 vCPUs (AMD EPYC, Intel Xeon).", "PBEsol permittivity and Born charges by perturbation theory in VASP, 3 runs (24 atoms): 432 to 895 s each on 16 vCPUs (AMD EPYC, Intel Xeon).", "r²SCAN+rVV10 forces on displaced atoms in VASP, 2 runs (24 atoms): 898 to 1,026 s each on 16 vCPUs (AMD EPYC).", "r²SCAN+rVV10 relaxation under constant forces in VASP (24 atoms): 758 s on 16 vCPUs (Intel Xeon).", "r²SCAN+rVV10 levels on a fine mesh in VASP (24 atoms): 478 s on 16 vCPUs (AMD EPYC).", "PBEsol relaxation under constant forces in VASP (24 atoms): 111 s on 16 vCPUs (Intel Xeon).", "PBEsol levels on a fine mesh in VASP, 3 runs (24 atoms): 258 to 319 s each on 16 vCPUs (AMD EPYC).", "LDA relaxation in VASP, 2 runs (24 atoms): 165 to 190 s each on 16 vCPUs (Intel Xeon).", "LDA forces on displaced atoms in VASP, 2 runs (24 atoms): 300 to 302 s each on 16 vCPUs (AMD EPYC, Intel Xeon).", "LDA permittivity and Born charges by perturbation theory in VASP (24 atoms): 462 s on 16 vCPUs (Intel Xeon).", "LDA relaxation under constant forces in VASP (24 atoms): 117 s on 16 vCPUs (AMD EPYC).", "LDA levels on a fine mesh in VASP (24 atoms): 256 s on 16 vCPUs (AMD EPYC).", "HSE06 single point in VASP, 2 runs (24 atoms): 485 to 565 s each on 32 vCPUs (AMD EPYC).", "dielectric-dependent hybrid single point in VASP (24 atoms): 638 s on 32 vCPUs (AMD EPYC)."]}